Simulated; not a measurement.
{"formula": "AgTe2Se", "space_group": "I4mm", "property": "electric field gradients and quadrupole couplings", "method": {"name": "r²SCAN+rVV10", "program": "dft", "known_error": "In our tests on 74 crystals, 83 quadrupole couplings of various elements lay typically 10% from the measured ones, and within 25% four times in five, though small ones can be far off."}, "notes": ["The gradients are for atoms at rest. Vzz is the tensor's principal value of largest size. A site's number counts its element's sites in the structure's order.", "Spin–orbit coupling is left out, which can move the gradients at and beside Te. In our tests it moved some heavy elements' by next to nothing, and Bi's in Bi₂Se₃ by over half."], "caution": "Some of these results are doubtful; see the notes after them.", "structure": {"cell": {"a": 4.188, "c": 11.712}, "sites": [["Ag", "2a", 0, 0, 0], ["Te", "2a", 0, 0, 0.2553], ["Te", "2a", 0, 0, 0.5021], ["Se", "2a", 0, 0, 0.7562]], "relaxed_in": "r²SCAN+rVV10", "starting_structure": "a calculated one from the Alexandria database"}, "values": {"sites": {"Ag": {"Vzz_1e21_V_per_m2": 4.08, "asymmetry": 0.0, "Vzz_axis": "along c (along its bonds to Se and Te)"}, "Te1": {"Vzz_1e21_V_per_m2": -10.8, "asymmetry": 0.0}, "Te2": {"Vzz_1e21_V_per_m2": 63.0, "asymmetry": 0.0}, "Se": {"Vzz_1e21_V_per_m2": -18.0, "asymmetry": 0.0}}}, "ground_state": {"method": "r²SCAN+rVV10", "program": "dft", "energy_above_hull_meV_per_atom": 39, "magnetic_order": "none"}, "notes_on_the_results": {"notes": ["By Löwdin's projections, Ag's d orbitals hold 9.86 electrons, and dxy + dx²−y² − (dxz + dyz)/2 − dz² is 0.00, with z along the axis of Vzz. These counts move charge from anions to cations, so they compare only between sites with like neighbours, and to about 0.03 electron. A positive imbalance makes Vzz more positive, but uneven p orbitals, which aren't counted, often outweigh it.", "At Te1, Te2 and Se, a coarser mesh of k-points may change the gradient by up to a quarter, or by 0.04 × 10²¹ V/m² where it is small."]}, "run_times": {"this_property": ["r²SCAN+rVV10 single point with electric field gradients, 2 runs (4 atoms): 15 s (4,000 k-points) and 19 s (10,800 k-points) on 16 vCPUs (AMD EPYC).", "r²SCAN+rVV10 single point (4 atoms, 2,048 k-points): 34 s on 4 vCPUs (AMD EPYC).", "Together these used 11 vCPU-minutes."]}}